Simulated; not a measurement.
{"formula": "C12H13N2O8V", "space_group": "P-1", "property": "refractive index and optical absorption", "method": {"name": "r²SCAN+rVV10 by independent particles, moved to HSE06's gap, without excitons, local fields, phonons or spin–orbit coupling", "program": "dft", "known_error": "In our tests on three crystals of molecules or rare-gas atoms the refractive index was 6 to 9% too high, partly because their relaxed cells are denser than the measured ones."}, "notes": ["The onsets rest on HSE06's gap, which is too narrow in such crystals, and leave out excitons, which lower a real edge and so take back much of that error, or reverse it. In our two tests, that gap lay 0.3 and 0.4 eV above the measured edge of absorption.", "Coordinates of k are in the reciprocal axes of the conventional cell.", "The remaining notes are on the crystal's structure and ground state.", "In a crystal of molecules, the gap in r²SCAN+rVV10 was typically 35 to 45% narrower than by G₀W₀ in our tests."], "values": {"refractive_index_at_long_wavelengths": 1.78, "electronic_permittivity": 3.17, "refractive_index_at_589_nm": 1.83, "refractive_index_at_589_nm_by_polarisation": {"nearly perpendicular to the bc plane": 1.64, "at 18° from c": 1.9, "at 32° from b": 1.92}, "birefringence_at_long_wavelengths": 0.257, "birefringence_at_589_nm": 0.285, "abbe_number": 25, "onset_of_direct_absorption_at_1_per_μm_eV": 4.46, "onset_above_band_gap_eV": 0.07, "onset_of_direct_absorption_at_10_per_μm_eV": 4.91, "direct_absorption_at_589_nm_per_μm": 0, "efficiency_of_an_ideal_solar_cell_0.5_μm_thick_by_direct_absorption_percent": 0.0}, "structure": {"cell": {"a": 6.547, "b": 8.048, "c": 13.607, "alpha": 103.74, "beta": 97.57, "gamma": 96.06}, "sites": [["N", "2i", 0.2079, 0.3808, 0.3766], ["N", "2i", 0.2758, 0.4704, 0.9108], ["H", "2i", 0.0917, 0.0677, 0.8799], ["H", "2i", 0.1493, 0.9504, 0.295], ["H", "2i", 0.2046, -0.015, 0.4843], ["H", "2i", 0.2048, 0.4477, 0.0509], ["H", "2i", 0.2555, 0.2805, 0.6023], ["H", "2i", 0.2527, 0.3337, 0.8858], ["H", "2i", 0.2461, 0.0756, 0.8024], ["H", "2i", 0.2339, 0.7689, 0.1208], ["H", "2i", 0.3181, 0.9585, 0.0061], ["H", "2i", 0.353, 0.5, 0.7731], ["H", "2i", 0.3353, 0.8849, 0.6602], ["H", "2i", 0.39, 0.8244, 0.8314], ["H", "2i", 0.4299, 0.0842, 0.6864], ["V", "2i", 0.2109, 0.5983, 0.3168], ["C", "2i", 0.1568, 0.2375, 0.2034], ["C", "2i", 0.1763, 0.0774, 0.3478], ["C", "2i", 0.1792, 0.2251, 0.3121], ["C", "2i", 0.2049, 0.0975, 0.4534], ["C", "2i", 0.2347, 0.262, 0.5201], ["C", "2i", 0.2361, 0.4026, 0.4777], ["C", "2i", 0.2433, 0.5383, 0.0064], ["C", "2i", 0.2598, 0.7151, 0.0434], ["C", "2i", 0.2723, 0.5913, 0.5313], ["C", "2i", 0.3108, 0.8198, 0.9799], ["C", "2i", 0.3295, 0.5679, 0.8484], ["C", "2i", 0.3491, 0.7455, 0.8821], ["O", "2i", 0.0034, 0.6805, 0.2903], ["O", "2i", 0.1298, 0.1108, 0.13], ["O", "2i", 0.1708, 0.3969, 0.1969], ["O", "2i", 0.2233, 0.1284, 0.8729], ["O", "2i", 0.2604, 0.6886, 0.4679], ["O", "2i", 0.3119, 0.6449, 0.6251], ["O", "2i", 0.3075, 1.0028, 0.6854], ["O", "2i", 0.4114, 0.71, 0.2918]], "relaxed_in": "r²SCAN+rVV10", "starting_structure": "a measured one from the Crystallography Open Database"}, "ground_state": {"method": "r²SCAN+rVV10", "program": "dft", "energy_above_hull_meV_per_atom": 180, "magnetic_order": "none"}, "notes_on_the_results": {"notes": ["Every transition is moved up by 1.10 eV, which makes the least direct gap 4.45 eV, as in HSE06. The band gap in HSE06 is 4.40 eV, and without phonons nothing is absorbed between the two.", "The transition across r²SCAN+rVV10's least direct gap, at the zone-boundary point k = (0, 0, 0.5), is weak: its Kane energy 2|p|²/m is 0.06 eV, as a mean over polarisations. The first transition at that point whose mean Kane energy is 1 eV or more lies 0.40 eV higher.", "Some polarisation reaches 1 per μm at 4.45 eV, and at 4.95 eV all of them do, a spread of 0.49 eV. The first polarisation lies at 31° from b and the last at 6° from a, 79° apart.", "Up to 11 eV, the mean ε₂, smoothed by 0.1 eV, has 5 peaks, of which the lowest in energy and the most prominent are 4.8 at 5.6 eV, 4.5 at 6.6 eV, 3.0 at 7.1 eV and 1.8 at 8.5 eV.", "The remaining notes are on the crystal's structure and ground state.", "Its volume ends 5% smaller than in the measured structure from which it began. The calculation leaves out thermal and zero-point expansion."]}, "run_times": {"this_property": ["HSE06 single point with band energies (72 atoms, 12 k-points, bands at 6 k-points): 54 s on 32 vCPUs (Intel Xeon).", "r²SCAN+rVV10 single point with independent-particle optics (72 atoms, 30 k-points, 311 bands, k·p interpolation between the k-points): 31 s on 16 vCPUs (AMD EPYC).", "r²SCAN+rVV10 single point with independent-particle optics (72 atoms, 30 k-points, 1 k-point for the optics, 109 empty bands): 60 s on 16 vCPUs (Intel Xeon).", "Together these used 53 vCPU-minutes."]}}